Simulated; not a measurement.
{"formula": "AgBS2", "space_group": "I-42d", "property": "surface energy and band edges", "of": {"face": "(1 1 0)", "termination": "S, with AgB at 0.35 Å beneath it as cut"}, "method": {"name": "r²SCAN on a slab, with HSE06 for the band edges that are marked so", "program": "dft", "known_error": "In our tests on ten faces, ionisation energies were on average 0.4 eV off in HSE06 and 0.8 in r²SCAN, and up to 1.1 and 1.7 too low (MgO), and seven faces' affinities 0.3 and 0.4 eV off on average, and up to 0.9 and 1.2; the surface energy is untested."}, "notes": ["The band edges are the crystal's own, and leave out the face's states in the gap.", "The cut breaks 6.0 Ag–S (2.55 Å) and 6.0 B–S (1.95 Å) bonds per nm², for the two new faces together.", "The slab is bare and stoichiometric. A learned potential (PET-OMat) chose its cut and starting positions, from which r²SCAN relaxed it, with its middle held. A reconstruction may have been missed.", "The remaining notes are on the crystal's structure and ground state.", "r²SCAN puts Cu's and Ag's filled d levels too high, so such a compound's gap is typically 0.6 to 1.1 eV too narrow, and can close."], "values": {"surface_energy_J_per_m2": 0.21, "ionisation_energy_eV": 5.69, "electron_affinity_eV": 3.34, "ionisation_energy_hse06_eV": 6.14, "electron_affinity_hse06_eV": 3.13, "gap_at_face_eV": 2.19, "empty_surface_states_below_conduction_bottom_eV": 0.16, "tensile_surface_stress_averaged_over_directions_N_per_m": 1.5, "outer_atoms_move_out_from_slab_middle_A": {"S": 0.28}}, "structure": {"cell": {"a": 5.499, "c": 8.539}, "sites": [["Ag", "4a", 0, 0, 0], ["B", "4b", 0, 0, 0.5], ["S", "8d", 0.3397, 0.25, 0.125]], "relaxed_in": "r²SCAN", "starting_structure": "a calculated one from the Alexandria database", "slab": {"atoms": 40, "thickness_A": 19.4, "surface_cell": {"a": 5.77, "b": 5.77, "gamma": 95.4}}}, "ground_state": {"method": "r²SCAN", "program": "dft", "energy_above_hull_meV_per_atom": 44, "magnetic_order": "none"}, "notes_on_the_results": {"notes": ["The remaining notes are on the crystal's structure and ground state.", "The crystal lies 44 meV per atom above another structure of this formula, one built by analogy with a form of NaBS₂, in space group R3c."]}, "run_times": {"this_property": ["The learned potential PET-OMat, first guess at the structure, which DFT may not use (8 atoms): 7 s on 4 vCPUs (AMD EPYC).", "The learned potential PET-OMat, screening and relaxations of candidate slabs, 3 runs (at most 128 atoms): from 2.1 min (1 face) to 5.8 min (14 faces) on 16 vCPUs (AMD EPYC), summing to 10 min.", "r²SCAN relaxation in a fixed cell (24 atoms, 9 k-points, cell with vacuum, 6 steps): 44 s on 4 vCPUs (Intel Xeon 6975P-C).", "r²SCAN relaxation in a fixed cell, 2 runs (cell with vacuum, 6 steps): 26 s (56 atoms, 6 k-points) and 42 s (80 atoms, 4 k-points) on 16 vCPUs (AMD EPYC).", "r²SCAN single point, 5 runs: from 7 s (8 atoms, 120 k-points) to 66 s (56 atoms, 8 k-points, cell with vacuum) on 4 vCPUs, summing to 2.4 min.", "r²SCAN single point (80 atoms, 6 k-points, cell with vacuum): 4 s on one H100 GPU.", "r²SCAN relaxation in a fixed cell, 5 runs (cell with vacuum): from 20 s (40 atoms, 9 k-points, 6 steps) to 86 s (112 atoms, 4 k-points, 7 steps) on 16 vCPUs (AMD EPYC), summing to 3.7 min.", "r²SCAN single point, 11 runs: from 10 s (40 atoms, 6 k-points, cell with vacuum) to 4.5 min (112 atoms, 30 k-points, cell with vacuum) on 16 vCPUs (AMD EPYC), summing to 9.8 min.", "r²SCAN single point, 3 runs: from 12 s (8 atoms, 120 k-points) to 30 s (56 atoms, 3 k-points, cell with vacuum) on 4 vCPUs (AMD EPYC), summing to 62 s.", "r²SCAN single point with band energies, 4 runs (cell with vacuum): from 47 s (56 atoms, 12 k-points, bands at 22 k-points) to 2.4 min (112 atoms, 6 k-points, bands at 14 k-points) on 16 vCPUs (AMD EPYC), summing to 6.0 min.", "r²SCAN single point with band energies (8 atoms, 75 k-points, bands at 1 k-point): 6 s on 4 vCPUs (AMD EPYC).", "HSE06 single point with band energies (8 atoms, 75 k-points, bands at 3 k-points): 12 s on 16 vCPUs (AMD EPYC).", "HSE06 single point, 4 runs (cell with vacuum): from 37 s (24 atoms, 9 k-points) to 2.6 min (80 atoms, 4 k-points) on 16 vCPUs (AMD EPYC), summing to 5.8 min.", "Together these used 10 vCPU-hours and 4 s of an H100.", "These runs were for 4 cuts of its faces together."]}}